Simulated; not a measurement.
{"formula": "CsPbAsO4", "space_group": "P2_1/m", "property": "point defect", "of": {"defect": "Mn on As's site"}, "method": {"name": "r²SCAN supercell at one k-point, searched from several starting structures in PBEsol, corrected for its size, and set against HSE06's band edges", "program": "VASP 6.6.1, with our DFT code for the band edges and the permittivity, and pydefect 0.10.1 for the correction", "known_error": "Twenty-nine levels of Ti to Cu, nearly all in tetrahedral semiconductors, were 0.2 eV from measured ones on average, but both in gaps of over 3.5 eV were 0.8 too high; formation energies were 0.5 eV off for Schottky and Frenkel pairs, nearly all in halides, and a like calculation of neutral oxygen vacancies was 0.8 eV off."}, "notes": ["Charges from +2 to −4 were calculated, in a supercell of 56 atoms whose images lie 10.3 Å apart. There, at one mean-value k-point, away from Γ, VASP relaxed 38 defect structures with PBEsol, and then, with r²SCAN, the best at each charge that the defect held. A relaxation stops, often at its first step in the second functional, once it is predicted to gain under 4 meV more in the first or 8 meV in the second, and that gain is counted. One that runs out of steps may have up to 50 meV left. The size correction (after Kumagai and Oba) uses a static permittivity of 6.4 to 10.9 by axis.", "The band edges are HSE06's, by our DFT code, 4.7 eV apart. Aligned by the mean electrostatic potential, HSE06's valence-band top lies 0.54 eV below r²SCAN's, and its conduction-band bottom 0.23 eV above r²SCAN's, whose gap is 3.97 eV with the supercell's settings. These values leave out spin–orbit coupling, which narrows the ground state's gap by 0.23 eV. Unless it is said below, a deep level stays put while those edges move, so its depth changes by that edge's shift.", "Only the nearest neighbours are listed, so longer bonds may be left out.", "The remaining notes are on the crystal's structure and ground state.", "The gap in r²SCAN is typically 20 to 30% too narrow, by our tests.", "With spin–orbit coupling a gap in r²SCAN is usually too narrow, so it needn't be nearer the real one than the gap without."], "caution": "Some of these results are doubtful; see the notes after them.", "values": {"stable_charges": null, "transition_levels": null, "formation_energy_with_fermi_level_at_valence_band_top_eV": null, "formation_energy_with_fermi_level_in_mid_gap_eV": null}, "structure": {"cell": {"a": 6.554, "b": 6.004, "c": 8.106, "beta": 111.72}, "sites": [["Cs", "2e", 0.1963, 0.25, 0.4604], ["Pb", "2e", 0.2837, 0.25, 0.9967], ["As", "2e", 0.7668, 0.25, 0.8188], ["O", "2e", 0.9143, 0.25, 0.6882], ["O", "2e", 0.9483, 0.25, 0.0346], ["O", "4f", 0.3977, 0.5214, 0.2165]], "relaxed_in": "r²SCAN", "starting_structure": "a calculated one from the Alexandria database"}, "ground_state": {"method": "r²SCAN", "program": "our DFT code", "energy_above_hull_meV_per_atom": 18, "magnetic_order": "none"}, "notes_on_the_results": {"notes": ["The defect's levels aren't settled, since at a charge of +2, +1 and −4 the whole cell rearranged. Started from the same rearrangement, the perfect supercell gains nothing that matters in PBEsol, so the rearrangement is the defect's own, and reaches too far for this cell.", "The study goes on without counting those runs of the defect, so none of the numbers below is settled. That leaves no calculated state at a charge of +2 and +1, though one there may be stable. It may lie far lower, so any formation energy below may be far too high, and any charge beyond those that were calculated is a guess. As the Fermi level rises through the gap, the defect's charge goes from 0 to −1, then −2, then −3. (0/−1) lies 3.31 eV above the valence-band top and 1.42 eV below the conduction-band bottom. (−1/−2) lies 3.53 eV above the valence-band top and 1.20 eV below the conduction-band bottom. (−2/−3) lies 4.38 eV above the valence-band top and 0.35 eV below the conduction-band bottom.", "At a charge of 0, with two unpaired electrons and 89% of the atoms' spin on one Mn, it has 4 O at 1.67 to 1.72 Å, where As had 4 O at 1.68 to 1.71 Å. At a charge of −1, with three unpaired electrons and 93% of the atoms' spin on one Mn, it has 4 O at 1.73 to 1.82 Å, where As had 4 O at 1.68 to 1.71 Å, and lies 0.4 Å off the site. At a charge of −2, with four unpaired electrons and 94% of the atoms' spin on one Mn, it has 4 O at 1.84 to 1.89 Å, where As had 4 O at 1.68 to 1.71 Å, and lies 0.3 Å off the site, and 2 O atoms have moved 0.8 to 0.9 Å off their sites. At a charge of −3, with five unpaired electrons and 94% of the atoms' spin on one Mn, it has 4 O at 1.95 to 2.10 Å, where As had 4 O at 1.68 to 1.71 Å, and lies 0.3 Å off the site, and 2 O atoms have moved 0.8 to 0.9 Å off their sites.", "Formation energy, not settled: 0.56 eV with the Fermi level in mid-gap (0.56 eV at the valence-band top and −2.41 eV at the conduction-band bottom), under the conditions of growth that favour the defect most, with chemical potentials, counted from the elements at 0 K, of −4.14 eV for Mn and −3.15 eV for As, in equilibrium with O₂ gas at 1000 K and 1 bar, solid Cs₃AsO₄ from the Materials Project, solid Pb₈O₅(AsO₄)₂ from the Materials Project and solid PbMnO₃ from Alexandria. Where the energy is below zero, the defect would form until it had moved the Fermi level.", "At a charge of −1 the defect can capture a hole from the valence-band top, which frees 3.31 eV. Its luminescence isn't settled, since its levels aren't, so these numbers are only for information. The atoms then move, by 14.5 amu^½ Å in mass-weighted distance, and give 1.60 eV to phonons, so the emission peaks at 1.71 eV. Of that relaxation, 0.37 eV is the correction for the cell's size, mostly for the ions' polarisation beyond it. The motion and its forces are only those within the cell. By the forces that set off that motion, the phonons' mean energy is 49 meV, and so the Huang–Rhys factor is 33. That makes the band 0.66 eV wide at half its height in the cold, and 0.77 eV at 300 K. The two states' parabolas cross 0.46 eV up, which is the classical barrier to capture without light. Any error in HSE06's gap passes into these energies.", "At a charge of +2, +1, 0 and −4 at least one starting structure didn't settle, or rearranged the whole cell, and is left out. Where Mn has a partly filled d or f shell, its levels are less sure, since r²SCAN misplaces such a shell.", "These further numbers aren't settled. States at a charge of +2, +1 and −4 aren't counted, since the whole cell rearranged. If they are counted, then by r²SCAN's own states, at +2, +1, 0, −1, −2, −3 and −4, (+2/+1) lies 0.91 eV above the valence-band top, (+1/0) lies 1.37 eV above the valence-band top and the uncounted state at a charge of −4 misses being stable by 0.01 eV.", "The remaining notes are on the crystal's structure and ground state.", "The crystal lies 18 meV per atom above another structure of this formula, one built by analogy with a form of CsPbPO₄, in space group Pnma."]}, "run_times": {"this_property": ["Our DFT code, r²SCAN single point (14 atoms, 36 k-points): 9 s on 4 vCPUs (Intel Xeon).", "Our DFT code, HSE06 single point with band energies (14 atoms, 3×3×3 k-mesh, bands at 4 k-points): 77 s on 16 vCPUs (Intel Xeon).", "Our DFT code, r²SCAN single point with band energies (14 atoms, 80 k-points, bands at 4 k-points): 16 s on 4 vCPUs (Intel Xeon).", "Our DFT code, r²SCAN DFPT Γ-point phonons, permittivity and Born charges with their ground state (14 atoms, 36 k-points, further k-points of its own for the field's response): 56 s on 16 vCPUs (Intel Xeon).", "pydefect, finite-size charge corrections, 39 runs: 2 to 3 s each on 4 vCPUs, summing to 91 s.", "Its runs, timed or not, include those on the perfect crystal, and any on an element, but not those behind its hull of competing phases."]}}